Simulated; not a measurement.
{"formula": "Nb2MoMn", "space_group": "Fm-3m", "property": "plasma frequency and Fermi velocity", "method": {"name": "r²SCAN", "program": "The DFT code and BoltzTraP2 26.3.1", "known_error": "In our tests on 28 metals, its plasma frequencies missed the measured ones by 13% in the median and were mostly too high, most of all in the magnets Fe and FeSn, at 1.7 and 2.6 times the measured."}, "notes": ["BoltzTraP2 interpolated the bands from 120 irreducible k-points. The sums over the Fermi surface are at 300 K, without spin–orbit coupling. The plasma frequency is Drude's, unscreened. All electrons are taken to have one mean free path λ, which isn't calculated. Correlations that make electrons heavier are left out.", "These are the figures of the magnetic order that is given, and can change much with that order.", "The remaining notes are on the crystal's structure and ground state.", "r²SCAN can give a metal moments that are too large, or that the real one lacks, and can choose the wrong order."], "structure": {"cell": {"a": 6.307}, "sites": [["Nb", "8c", 0.25, 0.25, 0.25], ["Mo", "4a", 0, 0, 0], ["Mn", "4b", 0.5, 0.5, 0.5]], "relaxed_in": "r²SCAN", "starting_structure": "a calculated one from the Alexandria database"}, "values": {"plasma_frequency_eV": 5.74, "rms_fermi_velocity_1e5_m_per_s": 7.13, "resistivity_times_mean_free_path_1e-16_ohm_m2": 11.2, "spin_polarisation_of_current_percent": -51}, "ground_state": {"method": "r²SCAN", "program": "dft", "energy_above_hull_meV_per_atom": 72, "magnetic_order": "ferromagnetic"}, "notes_on_the_results": {"notes": ["The mean plasma frequency is 2.83 eV for the majority spin and 4.99 eV for the minority spin, which add in squares. In these sums the two spins have 0.12 and 0.27 states per eV and atom, with root-mean-square velocities of 6.40 and 7.42 × 10⁵ m/s. With one relaxation time, the current's spin polarisation is 51%, in favour of the minority spin."]}, "run_times": {"this_property": ["r²SCAN single point with band energies, 2 runs (4 atoms, 15×15×15 k-mesh, spin-polarised): 10 s (bands at 56 k-points) and 11 s (bands at 120 k-points) on 4 vCPUs (AMD EPYC).", "r²SCAN single point with band energies (4 atoms, 15×15×15 k-mesh, bands at 320 k-points, spin-polarised): 8 s on 16 vCPUs (AMD EPYC).", "BoltzTraP2, band interpolation and Boltzmann transport, 2 runs (4 atoms, 9 bands): 18 s (56 irreducible k-points) and 23 s (120 irreducible k-points) on 4 vCPUs (Intel Xeon).", "Together these used 6.3 vCPU-minutes."]}}